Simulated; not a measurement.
{"formula": "Hf2Pd2AlSb", "space_group": "I-42d", "property": "orbital make-up of the electronic states", "method": {"name": "r²SCAN, with Löwdin's projections of the states", "program": "our DFT code", "known_error": "In our tests on 61 crystals, our DFT code and VASP agreed within 0.05 eV on a centre and 1 point on a share nine times in ten, but another choice of orbitals often changes a share by 10 to 60% of itself, and typically moves a centre by 0.1 eV, or by 0.3 for an early metal's d and 0.7 for a metal's p."}, "notes": ["Our DFT code projects the states on free atoms' orbitals, made orthogonal by Löwdin's method, and our own script averages over energy, so counts and shares are approximate.", "A shell's centre is the mean energy of the middle 80% of its filled states, over all its element's atoms, and its marks are the means around their 10% and 90% points. Its count includes its share of the bonds, so a formally empty shell has one too.", "Energies are from the valence-band top, and states are counted down to −12 eV, or −17 for Hf 5d, Al 3p, Sb 5s and Sb 5p. A shell may have gaps between its marks, so its centre is a mean and needn't be a level. Weight in a distant band can pull a mark far out, and the centre too.", "The shares of the highest filled and the lowest empty state are means over any states that are degenerate with them. Those within 0.3 eV can differ, since a flatter band nearby can outweigh that state.", "The rest of the states lies in shells that aren't named, such as most elements' outer s, or in no orbital, as between the atoms. Most metals' empty p shells aren't projected on, so their neighbours' counts and shares take in part of that weight.", "These states are calculated without spin–orbit coupling, which would split Hf 5d and Sb 5p.", "The remaining notes are on the crystal's structure and ground state.", "In an intermetallic compound, boride, carbide or silicide of a transition metal, the gap in r²SCAN can be too wide as well as too narrow."], "values": {"filled_shells": {"Hf 5d": {"electrons_per_atom": 2.9, "centre_eV": -2.29, "lower_mark_eV": -5.7, "upper_mark_eV": -0.3}, "Pd 4d": {"electrons_per_atom": 9.1, "centre_eV": -4.17, "lower_mark_eV": -5.3, "upper_mark_eV": -2.9}, "Al 3p": {"electrons_per_atom": 2.5, "centre_eV": -2.0, "lower_mark_eV": -5.0, "upper_mark_eV": -0.4}, "Sb 5s": {"electrons_per_atom": 1.5, "centre_eV": -10.15, "lower_mark_eV": -10.9, "upper_mark_eV": -4.8}, "Sb 5p": {"electrons_per_atom": 3.7, "centre_eV": -3.53, "lower_mark_eV": -5.7, "upper_mark_eV": -1.0}}, "shares_within_0.3_eV_of_the_valence_band_top_percent": {"Hf 5d": 66, "Al 3p": 21, "Pd 4d": 3, "Sb 5p": 3, "the rest": 7}, "shares_within_0.3_eV_of_the_conduction_band_bottom_percent": {"Hf 5d": 56, "Pd 4d": 19, "Al 3p": 13, "Sb 5p": 6, "the rest": 5}, "shares_of_the_highest_filled_state_percent": {"Hf 5d": 87, "Al 3p": 5, "Sb 5p": 1, "Pd 4d": 1, "the rest": 6}, "shares_of_the_lowest_empty_state_percent": {"Hf 5d": 54, "Pd 4d": 22, "Al 3p": 13, "Sb 5p": 6, "the rest": 5}}, "structure": {"cell": {"a": 6.245, "c": 12.492}, "sites": [["Hf", "8c", 0, 0, 0.2449], ["Pd", "8d", 0.2425, 0.25, 0.125], ["Al", "4a", 0, 0, 0], ["Sb", "4b", 0, 0, 0.5]], "relaxed_in": "r²SCAN", "starting_structure": "a calculated one from the Open Quantum Materials Database"}, "ground_state": {"method": "r²SCAN", "program": "our DFT code", "energy_above_hull_meV_per_atom": 0, "magnetic_order": "none"}, "run_times": {"this_property": ["Our DFT code, r²SCAN single point with density of states (12 atoms, 6×6×6 k-mesh, 10×10×10 k-mesh for the density of states): 48 s on 16 vCPUs (AMD EPYC)."]}}